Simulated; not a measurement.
{"formula": "LaPd4In8", "space_group": "I4/mmm", "property": "Bader charges", "method": {"name": "r²SCAN, with Bader's analysis of the density", "program": "our DFT code", "known_error": "In our tests on over 100 crystals, our DFT code's and VASP's mean charges of an element differed by 0.01 e in the median, and by about 0.3 e at most, in perchlorates, where our DFT code's match a calculation with all the electrons."}, "notes": ["A Bader charge is not an oxidation state: in a salt it's usually smaller, and in an alloy it also counts how the atoms share the space.", "Our own script averages the atoms' charges, and gives any maximum of the density on a bond between two like atoms of a non-metal or metalloid to those atoms.", "Electrons between the atoms, as in an electride, count as an atom's unless the density has a maximum there."], "structure": {"cell": {"a": 9.616, "c": 5.821}, "sites": [["La", "2a", 0, 0, 0], ["Pd", "8f", 0.25, 0.25, 0.25], ["In", "8i", 0.3405, 0, 0], ["In", "8j", 0.2781, 0.5, 0]], "relaxed_in": "r²SCAN", "starting_structure": "a calculated one from the Alexandria database"}, "values": {"mean_charges_e": {"La": 1.41, "Pd": -0.69, "In": 0.17}, "mean_basin_volumes_Å3": {"La": 23.7, "Pd": 19.8, "In": 20.8}}, "ground_state": {"method": "r²SCAN", "program": "our DFT code", "energy_above_hull_meV_per_atom": 64, "magnetic_order": "none"}, "run_times": {"this_property": ["Our DFT code, r²SCAN single point with Bader charges (13 atoms, 320 k-points): 69 s on 4 vCPUs (Intel Xeon)."]}}